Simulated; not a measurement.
{"formula": "C8H8O6Zn", "space_group": "C2/c", "property": "spin–orbit splittings at the band edges", "method": {"name": "r²SCAN with spin–orbit coupling", "program": "dft", "known_error": "In our tests on 11 semiconductors with no atom heavier than tellurium, r²SCAN's split-off energies were typically 5% under the measured ones (in Carrier and Wei, arXiv:cond-mat/0403409), while its gaps are usually too narrow, and its spin splittings have had only one test against measurement (Sakano et al., arXiv:1205.3005)."}, "notes": ["The bands, and so the gap, were made self-consistent with spin–orbit coupling, with no atom moved.", "The crystal has an inversion, which with time reversal keeps every level twofold, so no band's spins are split.", "Coordinates of k are in the reciprocal axes of the conventional cell.", "The remaining notes are on the crystal's structure and ground state.", "The gap in r²SCAN+rVV10 is typically 20 to 30% too narrow, by our tests."], "structure": {"cell": {"a": 14.663, "b": 4.924, "c": 12.029, "beta": 103.43}, "sites": [["Zn", "4e", 0, 0.0371, 0.25], ["H", "8f", 0.0578, 0.2427, 0.5846], ["H", "8f", 0.0807, 0.4061, 0.7047], ["H", "8f", 0.1103, 0.3222, 0.0785], ["H", "8f", 0.2323, -0.0036, 0.1718], ["C", "8f", 0.1105, 0.3597, 0.3955], ["C", "8f", 0.1726, 0.2951, 0.0462], ["C", "8f", 0.1822, 0.4376, 0.9492], ["C", "8f", 0.2403, 0.1093, 0.0973], ["O", "8f", 0.0575, 0.2349, 0.6672], ["O", "8f", 0.0562, 0.2512, 0.4485], ["O", "8f", 0.1059, 0.2991, 0.2903]], "relaxed_in": "r²SCAN+rVV10", "starting_structure": "a measured one from the Crystallography Open Database"}, "values": {"r²SCAN_gap_without_the_coupling_eV": 3.71, "r²SCAN_gap_with_the_coupling_eV": 3.71, "valence_top_at": "zone-boundary point k = (0.5, 0.5, −0.5)", "conduction_bottom_at": "zone-boundary point k = (0.5, 0.5, −0.5)", "valence_spin_splitting_meV": 0, "valence_spin_splitting_coefficient_α_eV_Å": 0, "conduction_spin_splitting_meV": 0, "conduction_spin_splitting_coefficient_α_eV_Å": 0}, "ground_state": {"method": "r²SCAN+rVV10", "program": "dft", "energy_above_hull_meV_per_atom": 126, "magnetic_order": "none"}, "notes_on_the_results": {"notes": ["Without the coupling, neither edge is a threefold level that lies clear of the other bands, so no split-off energy is given."]}, "run_times": {"this_property": ["r²SCAN single point (46 atoms, 24 k-points): 11 s on 4 vCPUs (AMD EPYC).", "r²SCAN single point (46 atoms, 108 k-points): 14 s on 16 vCPUs (AMD EPYC).", "r²SCAN single point with band energies, 2 runs (46 atoms, 24 k-points): 11 s (bands at 24 k-points) and 12 s (bands at 63 k-points) on 16 vCPUs (AMD EPYC).", "r²SCAN+SOC single point with band energies (46 atoms, 24 k-points, with a search for the band edges over many further k-points): 34 s on 16 vCPUs (AMD EPYC).", "Together these used 20 vCPU-minutes."]}}